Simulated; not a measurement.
{"formula": "Ba2TmNbO6", "space_group": "Fm-3m", "property": "phonon spectrum", "method": {"name": "harmonic phonons by finite displacements in r²SCAN", "program": "Our DFT code for the forces and phonopy 4.13 for the interpolation, with our own scripts for the force constants and sums", "known_error": "In our tests of r²SCAN, 11 of 136 crystals with a measured structure had an imaginary mode, and in 7 crystals whose lowest mode was at 20i to 73i cm⁻¹, VASP's lay within 9 cm⁻¹ of it."}, "notes": ["The force constants are from frozen waves at 8 distinct wavevectors, on a superlattice that is at least 23 Å across.", "The LO–TO splitting is from Born charges and ε∞ found by perturbation theory in our DFT code with r²SCAN.", "The zone's boundary is listed only where a wave doubles the cell.", "The dispersion's lines are in the reciprocal axes of the conventional cell, and run from Γ up to the wave that doubles the primitive cell. At ζ = 0 the longitudinal modes have their shift for that direction.", "A negative frequency is an imaginary one.", "Our tests of these vibrations against measurement had no crystal with a partly filled 4f shell in the core.", "The remaining notes are on the crystal's structure and ground state.", "Tm is calculated as trivalent, with its 4f electrons held in the core, so their moment and levels are left out. Its PAW file is pslibrary's, regenerated with an added f projector that was set by agreement with VASP.", "Tm's empty 4f level may really lie below the conduction band, and narrow the gap.", "The gap in r²SCAN is usually too narrow, unless a real 4f level lies inside it."], "caution": "Some of these results are doubtful; see the notes after them.", "values": {"has_imaginary_modes": true, "most_imaginary_frequency_cm-1": -39, "most_imaginary_at": "Γ", "highest_frequency_cm-1": 811, "optical_frequencies_at_gamma_cm-1": [-39, -39, -39, 100, 100, 100, 101, 101, 101, 172, 172, 172, 194, 194, 194, 293, 293, 293, 381, 381, 381, 521, 521, 521, 554, 554, 811], "frequencies_at_zone_boundary_cm-1": {"X": [68, 78, 78, 79, 80, 80, 101, 101, 115, 133, 182, 182, 200, 208, 208, 220, 220, 232, 328, 328, 339, 339, 419, 419, 508, 508, 512, 562, 714, 790], "L": [79, 79, 79, 79, 82, 90, 122, 125, 125, 147, 147, 161, 172, 179, 179, 212, 253, 253, 314, 314, 349, 349, 408, 409, 535, 535, 544, 544, 747, 780]}, "dispersion_cm-1": {"(ζ, 0, 0)": {"ζ = 0": [-39, -39, -39, 0, 0, 0, 99, 99, 99, 101, 101, 122, 172, 172, 194, 194, 194, 251, 293, 293, 381, 381, 381, 391, 521, 521, 554, 554, 701, 811], "ζ = 1/2": [39, 55, 55, 87, 87, 90, 104, 107, 107, 121, 121, 148, 181, 181, 206, 214, 219, 219, 305, 305, 365, 365, 401, 408, 515, 515, 539, 558, 714, 799], "ζ = 1": [68, 78, 78, 79, 80, 80, 101, 101, 115, 133, 182, 182, 200, 208, 208, 220, 220, 232, 328, 328, 339, 339, 419, 419, 508, 508, 512, 562, 714, 790]}, "(ζ, ζ, 0)": {"ζ = 0": [-39, -39, -39, 0, 0, 0, 99, 99, 99, 101, 101, 122, 172, 172, 194, 194, 194, 251, 293, 293, 381, 381, 381, 391, 521, 521, 554, 554, 701, 811], "ζ = 1/2": [69, 70, 79, 84, 90, 100, 112, 118, 123, 136, 148, 155, 164, 202, 203, 208, 235, 258, 304, 309, 349, 358, 408, 413, 512, 532, 546, 550, 732, 787], "ζ = 1": [68, 78, 78, 79, 80, 80, 101, 101, 115, 133, 182, 182, 200, 208, 208, 220, 220, 232, 328, 328, 339, 339, 419, 419, 508, 508, 512, 562, 714, 790]}, "(ζ, ζ, ζ)": {"ζ = 0": [-39, -39, -39, 0, 0, 0, 99, 99, 99, 101, 101, 122, 172, 172, 194, 194, 194, 251, 293, 293, 381, 381, 381, 391, 521, 521, 554, 554, 701, 811], "ζ = 1/4": [54, 54, 70, 85, 87, 87, 94, 94, 96, 118, 118, 121, 180, 180, 183, 227, 227, 240, 296, 296, 370, 370, 393, 402, 526, 526, 551, 551, 718, 800], "ζ = 1/2": [79, 79, 79, 79, 82, 90, 122, 125, 125, 147, 147, 161, 172, 179, 179, 212, 253, 253, 314, 314, 349, 349, 408, 409, 535, 535, 544, 544, 747, 780]}}, "density_of_states": {"bin_width_cm-1": 50, "percent_of_modes": [1, 21, 14, 13, 10, 3, 9, 4, 6, 0, 10, 3, 0, 0, 3, 3, 0], "percent_imaginary": 0.1}, "mean_frequency_cm-1": null, "zero_point_energy_meV_per_atom": null, "vibrational_entropy_J_per_K_mol_atoms": null, "isochoric_heat_capacity_J_per_K_mol_atoms": null}, "structure": {"cell": {"a": 8.396}, "sites": [["Ba", "8c", 0.25, 0.25, 0.25], ["Tm", "4a", 0, 0, 0], ["Nb", "4b", 0.5, 0.5, 0.5], ["O", "24e", 0.2622, 0, 0]], "relaxed_in": "r²SCAN", "starting_structure": "a calculated one from the Materials Project"}, "ground_state": {"method": "r²SCAN", "program": "our DFT code", "energy_above_hull_meV_per_atom": 0, "magnetic_order_without_4f_moments": "none"}, "repeats": [{"of": "harmonic phonons", "report": ["Where the record gives no value, any figure that this repeat has for it isn't a value either.", "VASP repeated the harmonic phonons with r²SCAN, on our DFT code's structure, at all its wavevectors. The Born charges and ε∞ are our DFT code's.", "Stability of the harmonic phonons in r²SCAN: there are imaginary modes at 1 of the 8 wavevectors that were calculated. The lowest mode is 41i cm⁻¹ at Γ. It has 100% of its kinetic energy on O. O moves furthest. So the crystal would distort at 0 K, unless zero-point motion prevents it. Heat can make such a structure stable, which harmonic phonons can't show.", "At Γ the optical modes are at 41i (×3), 100 (×3), 101 (×3), 170 (×3), 194 (×3), 294 (×3), 381 (×3), 522 (×3), 552 (×2) and 813 cm⁻¹. That is without the field of a longitudinal wave, which raises no mode above the highest. No mode elsewhere is higher.", "On the zone's boundary, where a wave doubles the cell, the lowest mode at each point is 70 cm⁻¹ at X and 79 cm⁻¹ at L.", "The following don't count as values, since they need every mode to be real. With every imaginary mode taken as a real one of the same size, the sums over the zone give a mean frequency of 277 cm⁻¹, a zero-point energy of 51.5 meV per atom, and at 298 K an entropy of 26.7 and a heat capacity of 20.8 J/(K·mol of atoms). The lowest gap in the spectrum runs from 263 to 292 cm⁻¹.", "For this check both codes moved the atoms by about 0.025 Å, and not the first run's 0.003, so our test by energy that the electrons kept their state is looser. VASP's energy at rest isn't tested, since the codes' energies can't be compared.", "The f projector that our DFT code uses for Tm was set by agreement with VASP, so the two codes aren't wholly independent here.", "VASP repeated the forces on our DFT code's structure. VASP finds a mode of 41i cm⁻¹ at Γ, so it gives no value that needs every mode to be real."], "run_times": {"this_calculation": ["Our DFT code, r²SCAN single point, 12 runs: from 21 s (10 atoms, 4×4×4 k-mesh) to 41 s (20 atoms, 32 k-points) on 4 vCPUs (Intel Xeon), summing to 6.5 min.", "Our DFT code, r²SCAN single point, 25 runs (40 atoms, 16 k-points): 10 to 38 s each on 16 vCPUs, summing to 9.7 min.", "phonopy, phonon spectrum and thermal properties from given force constants (10 atoms): 2 s on 4 vCPUs (Intel Xeon)."]}}], "notes_on_the_results": {"notes": ["There are imaginary modes at 1 of the 8 wavevectors that were calculated. The lowest calculated mode is 39i cm⁻¹ at Γ. It has 100% of its kinetic energy on O. O moves furthest. So the crystal would distort at 0 K, unless zero-point motion prevents it. Heat can make such a structure stable, which harmonic phonons can't show.", "The optical frequencies at Γ are without the shift of the longitudinal modes, which takes none above the highest.", "The sums over the modes don't count as values, since they need every mode to be real. With every imaginary mode taken as a real one of the same size, the sums over the zone give a mean frequency of 277 cm⁻¹, a zero-point energy of 51.5 meV per atom, and at 298 K an entropy of 26.7 and a heat capacity of 20.8 J/(K·mol of atoms). The lowest gap in the spectrum runs from 263 to 292 cm⁻¹."]}, "run_times": {"this_property": ["Our DFT code, r²SCAN single point, 13 runs: from 7 s (10 atoms, 4×4×4 k-mesh) to 27 s (20 atoms, 32 k-points) on 4 vCPUs, summing to 4.5 min.", "Our DFT code, r²SCAN single point, 25 runs (40 atoms, 16 k-points): 14 to 20 s each on 16 vCPUs (AMD EPYC), summing to 7.1 min.", "Our DFT code, r²SCAN DFPT permittivity and Born charges with their ground state (10 atoms, 4×4×4 k-mesh, 4×4×4 k-mesh for the field's response in a reduced basis, 8×8×8 k-mesh for the sum of the electric susceptibility): 90 s on 4 vCPUs (AMD EPYC).", "phonopy, phonon spectrum and thermal properties from given force constants (10 atoms): 3 s on 4 vCPUs (AMD EPYC).", "phonopy, phonon density of states from given force constants (10 atoms): 4 s on 4 vCPUs (AMD EPYC).", "phonopy, phonon dispersion from given force constants (10 atoms): 2 s on 4 vCPUs (AMD EPYC).", "Together these used 2.3 vCPU-hours."]}}